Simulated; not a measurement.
{"formula": "Sr3Al2MoO9", "space_group": "P-3m1", "property": "band gap under pressure", "method": {"name": "r²SCAN, from cells of slightly less and more volume with the shape and atoms relaxed, at 0 K", "program": "dft", "known_error": "In our tests of r²SCAN on nine mostly stiff crystals without moments, the gap's dE/d ln V was on average 1.0 eV from the measured one and its dE/dP 7 meV per GPa, though a soft crystal's error per GPa can be many times that."}, "notes": ["The remaining notes are on the crystal's structure and ground state.", "The gap in r²SCAN is typically 20 to 30% too narrow, by our tests."], "structure": {"cell": {"a": 5.422, "c": 6.67}, "sites": [["Sr", "1a", 0, 0, 0], ["Sr", "2d", "1/3", "2/3", 0.3167], ["Al", "2d", "1/3", "2/3", 0.8526], ["Mo", "1b", 0, 0, 0.5], ["O", "3e", 0.5, 0, 0], ["O", "6i", 0.167, 0.833, 0.6651]], "relaxed_in": "r²SCAN", "starting_structure": "a calculated one from the Alexandria database"}, "values": {"gap_slope_with_pressure_meV_per_GPa": -6.2, "gap_slope_with_log_volume_eV": 1.09, "least_direct_gap_slope_with_log_volume_eV": 1.07, "hydrostatic_bulk_modulus_GPa": 175}, "ground_state": {"method": "r²SCAN", "program": "dft", "energy_above_hull_meV_per_atom": 2, "band_gap_eV": 1.68, "magnetic_order": "none"}, "notes_on_the_results": {"notes": ["With 2% less and more volume (steps of 0.02 in ln V), and the shape and atoms relaxed, the pressure changes by +3.66 and −3.33 GPa, which is a bulk modulus of 175 GPa. Each 1% of volume changes a by 0.33% and c by 0.34%.", "The r²SCAN gap changes by −19 meV when squeezed and by +25 meV when stretched, so dE/d ln V is 1.09 eV and dE/dP is −6.2 meV per GPa.", "The least direct gap changes by −18 meV when squeezed and by +25 meV when stretched, so its dE/d ln V is 1.07 eV and its dE/dP is −6.1 meV per GPa."]}, "run_times": {"this_property": ["r²SCAN relaxation in a fixed cell, 5 runs (15 atoms, 288 k-points): from 10 s (3 steps) to 14 s (4 steps) on 16 vCPUs (AMD EPYC), summing to 59 s.", "r²SCAN single point with band energies, 3 runs (15 atoms, 72 k-points): from 7 s (bands at 24 k-points) to 10 s (bands at 44 k-points) on 4 vCPUs (AMD EPYC), summing to 25 s.", "Together these used 17 vCPU-minutes."]}}